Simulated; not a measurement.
{"formula": "SrPd2In2", "space_group": "P4/nmm", "property": "plasma frequency and Fermi velocity", "method": {"name": "r²SCAN", "program": "The DFT code and BoltzTraP2 26.3.1", "known_error": "In our tests on 28 metals, its plasma frequencies missed the measured ones by 13% in the median and were mostly too high, most of all in the magnets Fe and FeSn, at 1.7 and 2.6 times the measured."}, "notes": ["BoltzTraP2 interpolated the bands from 228 irreducible k-points. The sums over the Fermi surface are at 300 K, without spin–orbit coupling. The plasma frequency is Drude's, unscreened. All electrons are taken to have one mean free path λ, which isn't calculated. Correlations that make electrons heavier are left out."], "structure": {"origin_choice": 2, "cell": {"a": 4.756, "c": 10.393}, "sites": [["Sr", "2c", 0.25, 0.25, 0.2371], ["Pd", "2a", 0.75, 0.25, 0], ["Pd", "2c", 0.25, 0.25, 0.6263], ["In", "2b", 0.75, 0.25, 0.5], ["In", "2c", 0.25, 0.25, 0.8808]], "relaxed_in": "r²SCAN", "starting_structure": "a calculated one from the Alexandria database"}, "values": {"plasma_frequency_eV": 4.9, "rms_fermi_velocity_1e5_m_per_s": 6.77, "resistivity_times_mean_free_path_1e-16_ohm_m2": 14.5, "lowest_plasma_frequency_eV": 3.55, "highest_plasma_frequency_eV": 5.45, "resistivity_times_mean_free_path_along_best_axis_1e-16_ohm_m2": 11.5, "resistivity_times_mean_free_path_along_worst_axis_1e-16_ohm_m2": 30.3}, "ground_state": {"method": "r²SCAN", "program": "dft", "energy_above_hull_meV_per_atom": 23, "magnetic_order": "none"}, "notes_on_the_results": {"notes": ["The plasma frequency is 5.45 eV in the ab plane and 3.55 along c, with a root mean square of 4.90. On their own k-mesh, these sums have 0.47 states per eV and atom at the Fermi level.", "The resistivity times λ is 11.5 × 10⁻¹⁶ Ω m² in the ab plane and 30.3 along c, with a harmonic mean of 14.5."]}, "run_times": {"this_property": ["r²SCAN single point with band energies (10 atoms, 192 k-points, bands at 40 k-points): 18 s on 4 vCPUs (AMD EPYC).", "r²SCAN single point with band energies, 4 runs (10 atoms, 192 k-points): from 11 s (bands at 105 k-points) to 18 s (bands at 320 k-points) on 16 vCPUs (AMD EPYC), summing to 57 s.", "BoltzTraP2, band interpolation and Boltzmann transport, 3 runs (10 atoms, 10 bands): from 6 s (40 irreducible k-points) to 7 s (105 irreducible k-points) on 4 vCPUs (AMD EPYC), summing to 19 s.", "Together these used 18 vCPU-minutes."]}}